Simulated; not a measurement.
{"conductor": "Nb (bcc)", "space_group": "Im-3m (229)", "shape": "a free-standing wire along [100]", "atoms_in_the_bare_cut's_repeat": "Nb6", "nominal_diameter_nm_at_r²SCAN's_lattice": 0.65, "series": ["The wires of Nb (bcc) along [100]"], "about": "The ballistic conductance counts the channels that are open along the current, with the atoms at rest. It's the most that this perfect periodic structure could pass, with ideal contacts, and isn't a resistivity: a real line conducts far less once it's longer than a mean free path, and roughness can scatter its surface's states most.", "method": "Plane-wave PAW DFT in VASP, in r²SCAN, PBEsol, RPBE and PBEsol+SOC, at 450 eV, with the datasets Nb_pv, about 11 Å of vacuum and no dipole correction. The structure is r²SCAN's, and in PBEsol and RPBE it's scaled evenly to that method's own bulk volume, without being relaxed again. PBEsol+SOC adds spin–orbit coupling to PBEsol's converged potential, without further self-consistency. The self-consistent run, which gives the work function, has a Gaussian smearing of 0.06 eV, and k-points that span 60 Å or more. In its fixed potential we took the bands and their slopes at 89 k-points in r²SCAN, on a mesh that is 6 times as fine near the Fermi level. Our own script then continued each level linearly across its cell of that mesh, found the chemical potential at 300 K, and averaged the number of open channels over the electrons' energies. The bulk's values are calculated likewise, along the same direction. The nominal diameter and cross-section are those of a cylinder that holds the conductor's atoms at the bulk's mean volume for an atom. The excess energy is at 0 K, over as much of the bulk crystal as its atoms make. 1 fΩ m² is 10⁻¹⁵ Ω m², and one quantum is 77.5 µS.", "structure_found_by": "Of the round cuts of about this diameter through the crystal, we took the one that breaks the fewest bonds for its girth, by a count of bonds and not by DFT. It keeps r²SCAN's bulk lattice along its axis, in the shortest repeat. PBEsol relaxed all its atoms, both as cut and from a shaken start with no symmetry. The shaken one ended no lower, to within 4 meV, so r²SCAN then relaxed the other. Longer repeats and other packings weren't searched, so it needn't be the lowest form, and a real wire might reconstruct or break up. r²SCAN's relaxation has 0.1 eV of smearing, and k-points that span 40 Å or more. With those it also tried a start with parallel moments and one with mixed signs. The cell is 0.005 eV lower with moments, so it was relaxed again with them, and the other methods start from those. Each method's final run also started from larger moments, whose state is taken, with no further relaxation, if it's over 3 meV lower. r²SCAN was also searched again with its final run's settings, from parallel and mixed moments, and the lowest settled state is taken if it's over 3 meV lower, in that method alone and with no further relaxation. Another magnetic order may be lower still.", "tests": "Our sums gave free electrons' exact conductance within 1% in one, two and three dimensions, but they can miscount at a node or a small gap, usually upwards, unless the mesh there is very fine. Several metals' bulk conductances are within about 1% of those that a second code, our DFT code, gave by another method, and CoSi's and CuAl2's within 3%. A finer mesh moved most tested bulks' by at most about 1%. In six wires, of Cu, Ru, Mo, NiAl, CoSi and NbAs, a cutoff of 600 eV, 5 Å more vacuum or denser k-points in the self-consistent run moved r²SCAN's conductance by at most 1.3%, its excess energy by 0.2% and its work function by 0.09 eV (2%). Two other settings matter more. ", "lab_check": "The conductance hasn't been checked against measurements. The work functions missed our check, on 24 clean faces of ten elements, in films of 1.5 nm or more, against Derry, Kern and Worth's recommended values (as arXiv:1902.07811 quotes them). On average r²SCAN's were 0.28 eV (5.9%) off, PBEsol's 0.20 eV (4.2%) and RPBE's 0.41 eV (8.7%), mostly too low, where our mark was 5%. Their changes between faces were 38 to 43% off, against a mark of 35%, though about 89% had the right sign.", "doubts": ["Some of these results are doubtful; see the notes after them."], "results": {"r²SCAN": {"ballistic_conductance_along": {"[100]": {"in_quanta_of_2e2_over_h": 6.17, "per_area_of_the_cross_section_per_fOhm_m2": 1.44, "the_bulk's_per_fOhm_m2": 1.91, "over_the_bulk's": 0.757, "quanta_with_the_chemical_potential_shifted_by_eV": {"-0.2": 7.38, "-0.1": 7.6, "+0.1": 6.08, "+0.2": 7.73}, "percent_in_the_up_spin": 50, "conductivity_over_the_bulk's_if_all_states_had_one_lifetime": 0.89}}, "density_of_states_at_the_chemical_potential_per_eV_and_atom_of_the_conductor": 0.766, "the_bulk's_density_of_states": 1.43, "work_function_eV": 3.51, "excess_energy_eV_per_atom": 1.615, "excess_energy_per_nominal_surface_J_m2": 2.29, "moments_in_the_atoms'_spheres_muB": {"least": -0.11, "most": 0.11, "sum": 0.0}}, "PBEsol": {"lengths_scaled_by": 0.9894, "ballistic_conductance_along": {"[100]": {"in_quanta_of_2e2_over_h": 6.1, "per_area_of_the_cross_section_per_fOhm_m2": 1.46, "the_bulk's_per_fOhm_m2": 1.98, "over_the_bulk's": 0.74, "quanta_with_the_chemical_potential_shifted_by_eV": {"-0.2": 7.69, "-0.1": 7.4, "+0.1": 6.37, "+0.2": 8.4}, "conductivity_over_the_bulk's_if_all_states_had_one_lifetime": 0.871}}, "density_of_states_at_the_chemical_potential_per_eV_and_atom_of_the_conductor": 0.72, "the_bulk's_density_of_states": 1.44, "work_function_eV": 3.57, "excess_energy_eV_per_atom": 1.675, "excess_energy_per_nominal_surface_J_m2": 2.43, "moments_in_the_atoms'_spheres_muB": "none"}, "RPBE": {"lengths_scaled_by": 1.0061, "ballistic_conductance_along": {"[100]": {"in_quanta_of_2e2_over_h": 6.22, "per_area_of_the_cross_section_per_fOhm_m2": 1.44, "the_bulk's_per_fOhm_m2": 1.89, "over_the_bulk's": 0.76, "quanta_with_the_chemical_potential_shifted_by_eV": {"-0.2": 7.3, "-0.1": 7.66, "+0.1": 6.31, "+0.2": 9.04}, "conductivity_over_the_bulk's_if_all_states_had_one_lifetime": 0.888}}, "density_of_states_at_the_chemical_potential_per_eV_and_atom_of_the_conductor": 0.839, "the_bulk's_density_of_states": 1.55, "work_function_eV": 3.38, "excess_energy_eV_per_atom": 1.413, "excess_energy_per_nominal_surface_J_m2": 1.98, "moments_in_the_atoms'_spheres_muB": "none"}, "PBEsol+SOC": {"lengths_scaled_by": 0.9894, "ballistic_conductance_along": {"[100]": {"in_quanta_of_2e2_over_h": 6.06, "per_area_of_the_cross_section_per_fOhm_m2": 1.45, "the_bulk's_per_fOhm_m2": 1.97, "over_the_bulk's": 0.735, "quanta_with_the_chemical_potential_shifted_by_eV": {"-0.2": 7.63, "-0.1": 7.33, "+0.1": 5.64, "+0.2": 7.57}, "conductivity_over_the_bulk's_if_all_states_had_one_lifetime": 0.853}}, "density_of_states_at_the_chemical_potential_per_eV_and_atom_of_the_conductor": 0.727, "the_bulk's_density_of_states": 1.45}}, "agreement_on_the_conductance_per_area": {"[100]": {"range_across_methods_as_percent_of_their_mean": 1, "it_is": "below the bulk's in every method"}}, "inside_the_wire": {"about": "In r²SCAN. The shares of the conductance along [100] weigh each state by its projections on the atoms' spheres, which favour d orbitals.", "a_bond_joins_atoms_of_the_ideal_cut_within_A": 3.45, "percent_of_the_bulk's_bonds_lost": 43, "mean_change_in_a_bond's_length_percent": -4.6, "widest_distance_across_between_nuclei_A": 4.7, "percent_of_atoms_that_lost_a_bond": 100, "percent_of_the_conductance_on_those": 100}, "structure_in_r²SCAN": {"repeat_A": [[3.3199, 0.0, 0.0]], "currents'_directions": {"[100]": [1.0, 0.0, 0.0]}, "atoms_A": [["Nb", 0.0, 4.05, 5.832], ["Nb", 1.66, 4.05, 8.197], ["Nb", 1.66, 6.19, 6.002], ["Nb", 1.66, 1.91, 6.002], ["Nb", 0.0, 6.19, 8.027], ["Nb", 0.0, 1.91, 8.027]], "their_moments_muB": [0.12, -0.12, -0.15, -0.15, 0.15, 0.15]}, "notes_on_the_results": {"doubts": ["It has moments in r²SCAN, unlike the bulk in these runs. r²SCAN tends to overestimate a metal's moments, so they may be too large or spurious.", "The methods differ by over half on the largest moment, which is part of their spread.", "Its moments gain only 5 meV, on few k-points, and weren't checked on denser ones, which removed some such gains in other wires."]}, "run_times": ["r²SCAN relaxation of a bulk crystal, in VASP, 2 runs (1 atoms): 17 to 34 s each on 16 vCPUs (AMD EPYC).", "r²SCAN bands of a bulk crystal, in VASP (1 atoms): 292 s on 16 vCPUs (Intel Xeon).", "PBEsol relaxation of a bulk crystal, in VASP, 2 runs (1 atoms): 4 to 11 s each on 16 vCPUs (AMD EPYC).", "PBEsol bands of a bulk crystal, in VASP (1 atoms): 96 s on 16 vCPUs (AMD EPYC).", "RPBE relaxation of a bulk crystal, in VASP, 2 runs (1 atoms): 6 to 15 s each on 16 vCPUs (AMD EPYC, Intel Xeon).", "RPBE bands of a bulk crystal, in VASP (1 atoms): 129 s on 16 vCPUs (AMD EPYC).", "PBEsol bands with spin–orbit coupling of a bulk crystal, in VASP (1 atoms): 426 s on 16 vCPUs (AMD EPYC).", "PBEsol relaxation of a wire, in VASP, 2 runs (6 atoms): 91 to 146 s each on 16 vCPUs (AMD EPYC).", "r²SCAN relaxation of a wire, in VASP, 2 runs (6 atoms): 135 to 271 s each on 16 vCPUs (AMD EPYC).", "r²SCAN single point of a wire, in VASP, 5 runs (6 atoms): 146 to 1,362 s each on 16 vCPUs (AMD EPYC, Intel Xeon).", "r²SCAN bands of a wire, in VASP (6 atoms): 1,469 s on 16 vCPUs (AMD EPYC).", "r²SCAN single point of a bulk crystal, in VASP (1 atoms): 33 s on 16 vCPUs (Intel Xeon).", "PBEsol bands of a wire, in VASP (6 atoms): 681 s on 16 vCPUs (AMD EPYC).", "PBEsol single point of a wire, in VASP (6 atoms): 56 s on 16 vCPUs (Intel Xeon).", "PBEsol single point of a bulk crystal, in VASP (1 atoms): 13 s on 16 vCPUs (Intel Xeon).", "RPBE bands of a wire, in VASP (6 atoms): 978 s on 16 vCPUs (Intel Xeon).", "RPBE single point of a wire, in VASP (6 atoms): 97 s on 16 vCPUs (Intel Xeon).", "RPBE single point of a bulk crystal, in VASP (1 atoms): 15 s on 16 vCPUs (AMD EPYC).", "PBEsol bands with spin–orbit coupling of a wire, in VASP (6 atoms): 1,346 s on 16 vCPUs (Intel Xeon)."]}